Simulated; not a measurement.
{"formula": "NiSeO3", "space_group": "C2/m", "property": "refractive index and optical absorption", "method": {"name": "r²SCAN+U+rVV10 by independent particles, moved to HSE06's gap, without excitons, local fields, phonons or spin–orbit coupling", "program": "dft", "known_error": "We have no test on magnets, and in our tests on 54 other crystals with direct gaps over 1.2 eV, it missed the refractive index measured below the gap by 3% on average."}, "notes": ["In a magnet one shift for all transitions is crude, and those within an ion's own shell, which colour many such crystals, are missing. Local fields would lower the index and the absorption most for light polarised perpendicular to its layers. In our tests on four layered semiconductors, that index less the one within the layers was 0.2 to 0.6 too high, so a large birefringence may be half the real one, and a small one many times too small or of the wrong sign.", "The onsets share the error of HSE06's gap. In our tests on 44 magnetic insulators of 3d metals, HSE06 missed the measured gap, mostly an edge of absorption, by 0.7 eV on average, and was usually too wide.", "The remaining notes are on the crystal's structure and ground state.", "In our tests on oxides of divalent Mn or Ni, the gap in r²SCAN with a U was mostly too narrow, by up to 1.8 eV.", "r²SCAN+U+rVV10 can choose the wrong magnetic order, or give one to a crystal that really has none."], "caution": "The crystal's structure or ground state is in some doubt; see the notes after the results.", "structure": {"cell": {"a": 6.069, "b": 7.515, "c": 5.9, "beta": 106.21}, "sites": [["Ni", "4e", 0.25, 0.25, 0], ["Se", "4i", 0.2106, 0, 0.3448], ["O", "4i", 0.3392, 0, 0.1171], ["O", "8j", 0.0517, 0.1876, 0.2489]], "relaxed_in": "r²SCAN+U+rVV10 (U = 2.4 eV on Ni)", "starting_structure": "a calculated one from the Alexandria database"}, "values": {"refractive_index_at_long_wavelengths": 1.94, "electronic_permittivity": 3.78, "refractive_index_at_589_nm": 1.99, "refractive_index_at_589_nm_by_polarisation": {"at 37° from c": 1.86, "at 21° from a": 1.99, "along b": 2.1}, "birefringence_at_long_wavelengths": 0.218, "birefringence_at_589_nm": 0.235, "abbe_number": 30, "onset_of_direct_absorption_at_1_per_μm_eV": 4.15, "onset_above_band_gap_eV": 0.05, "onset_of_direct_absorption_at_10_per_μm_eV": 4.76, "direct_absorption_at_589_nm_per_μm": 0, "efficiency_of_an_ideal_solar_cell_0.5_μm_thick_by_direct_absorption_percent": 0.0}, "ground_state": {"method": "r²SCAN+U+rVV10", "program": "dft", "energy_above_hull_meV_per_atom": 90, "magnetic_order": "antiferromagnetic"}, "notes_on_the_results": {"notes": ["Every transition is moved up by 1.07 eV, which makes the least direct gap 4.11 eV, as in HSE06. That is also its band gap, to within 0.02 eV.", "The transition across r²SCAN+U+rVV10's least direct gap is weak: its Kane energy 2|p|²/m is 0.13 eV, as a mean over polarisations. The first transition at that point whose mean Kane energy is 1 eV or more lies 2.69 eV higher.", "Some polarisation reaches 1 per μm at 4.12 eV, and at 4.57 eV all of them do, a spread of 0.46 eV. The first polarisation lies perpendicular to the bc plane and the last nearly perpendicular to the ab plane, 77° apart.", "Up to 11 eV, the mean ε₂, smoothed by 0.1 eV, has peaks of 2.8 at 5.9 eV, 4.0 at 7.4 eV and 4.0 at 8.6 eV.", "The remaining notes are on the crystal's structure and ground state.", "The crystal lies 90 meV per atom above another structure of this formula, one from the Materials Project in space group Pnma."]}, "run_times": {"this_property": ["HSE06 single point with band energies (20 atoms, 3×3×3 k-mesh, bands at 7 k-points, spin-polarised): 85 s on 16 vCPUs (Intel Xeon).", "r²SCAN+U+rVV10 single point with independent-particle optics (20 atoms, 144 k-points, 36-point k-mesh for the optics, 182 bands, k·p interpolation between the k-points, spin-polarised): 68 s on 16 vCPUs (Intel Xeon).", "r²SCAN+U+rVV10 single point with independent-particle optics (20 atoms, 144 k-points, 1 k-point for the optics, 51 empty bands, spin-polarised): 1.8 min on 16 vCPUs (Intel Xeon).", "Together these used 70 vCPU-minutes."]}}